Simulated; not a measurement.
{"material": "amorphous SiO₂/largely crystalline HfO₂ with an oxide layer of 75% La and 25% P", "family": "dipole layers between amorphous silica and largely crystalline hafnia", "design": {"dopant": "La", "codopant": "P", "share": 25}, "added_cations_1e14_per_cm2": {"La": 5.44, "P": 1.81}, "method": "Learned potentials made this structure. NEP89 quenched the two films, and PET-MAD relaxed them, and then, with every mass set to 25 u, melted the middle of the stack at 5000 K, held it at 3200 K for 4.5 ps, cooled it to 1400 K in 9 ps and then to 100 K, and relaxed it. r²SCAN at 500 eV (PAW, Γ point, dipole correction) then relaxed it for up to 12 steps, towards 0.12 eV/Å. Atoms tagged 0 stayed where the potentials put them, and those tagged 2 moved as one body. The undoped stacks' and crystalline oxides' values were calculated beforehand in the DFT code, with the same PAW files. A threshold shift is the vacuum step of a blank, which is the same stack with a layer of HfO₂, less this stack's. In trials with P alone, no chain of bonds joined the silica to the hafnia in 3 of 16 cells. The shift of such a cell is that of two separate faces with the oxide between them, and not of a bonded gate stack.", "check_against_measurements": "This method missed its check: for six elements, differences between mean shifts were 0.32 V off, where 0.25 was allowed and predicting no change gives 0.44. That supports a large change's direction, and not its size. The other quantities are unchecked. No measured shift was compared for P.", "limits": "There is no silicon channel, gate metal or fixed charge, and the layer was put at the interface by hand. The potentials have no explicit long-range electrostatics. PET-MAD's energies favour large dipoles more than r²SCAN's do, so it probably exaggerates differences between layers. The slab's free faces can set its gap. The melt's height is fixed by an assumed volume for each oxide, which the added thickness mostly repeats.", "note": "This is one small glass. Its step scatters from glass to glass by 0.6 to 1.2 V, depending on the layer, so only the mean of many is a prediction. A state's shares are as the DFT code divides it among the atoms, and another division would give other shares.", "zero_of_the_shifts": "The blank only adds HfO₂ to HfO₂, which should shift nothing, yet its vacuum step lies 0.26 ± 0.05 V from that of the stack with no layer, for an unknown cause. So the zero of these shifts is unsure by about that much, and those from the blank were mostly more negative than the measured ones.", "threshold_shift_of_all_cells_V": {"mean": -0.515, "standard_error": 0.074, "cells": 128, "mean_from_the_stack_with_no_layer": -0.25}, "r2SCAN": {"vacuum_step_hafnia_less_silica_eV": -1.297, "slab_gap_eV": 4.554, "highest_filled_state_shares": {"O": 0.95, "Si": 0.0, "Hf": 0.04, "P": 0.0, "La": 0.0}, "lowest_empty_state_shares": {"O": 0.39, "Si": 0.0, "Hf": 0.6, "P": 0.0, "La": 0.01}, "threshold_shift_V": -0.296, "largest_force_left_eV_per_angstrom": 0.331, "dopants": {"La": {"effective_coordination_number": 5.03, "oxygen_bond_angstrom": 2.401, "share_of_its_oxygens_on_Si": 0.27, "share_of_its_oxygens_on_Hf": 0.58}, "P": {"effective_coordination_number": 3.96, "oxygen_bond_angstrom": 1.547, "share_of_its_oxygens_on_Si": 0.0, "share_of_its_oxygens_on_Hf": 0.5}}, "Si_O_Si_bridges": 45, "oxygens_on_one_Si": 6, "O_O_bonds": 0}, "structure_from_the_learned_potentials": {"cell_angstrom": [10.5, 10.5, 30.0], "elements": "O O O Si O O Si O O Si Si Si O O Si Si O Si O Si O Si Si Si O O Si O Si O O O Si Si O O Si O O Si O O Si O O O O O O O O O O Si O Si Si O O Si O O O O O O O O Si O O O O O O O Hf Hf Hf Hf Hf Hf O Hf O Hf O O O O Hf O Hf O O O Hf O O Hf O O O O O O Hf Hf O O O O Hf Hf O O O O O O O O O O Hf O O O O O Hf Hf Hf Hf O Hf O Hf O O O O O Hf O O P La O La O O La O La O La O O La O P O O O O", "tags": "1001000010000011101111011111001000101000010000101111001100011000011101012112222121111112122211222211221111112121212121112122212122112222121212211111111111111111111111", "positions_angstrom": [[1.242, 10.352, 12.845], [1.394, 6.51, 7.572], [8.62, 4.161, 5.315], [0.381, 6.563, 11.126], [8.257, 10.079, 8.854], [5.277, 7.773, 5.786], [3.845, 8.242, 6.354], [9.301, 0.424, 6.753], [5.321, 8.158, 10.382], [4.896, 7.31, 9.065], [1.675, 0.043, 8.94], [8.517, 4.153, 8.443], [9.757, 8.275, 7.486], [2.667, 0.768, 7.903], [8.33, 10.17, 10.496], [6.956, 2.454, 11.236], [7.803, 1.075, 11.14], [6.628, 7.547, 6.64], [4.116, 6.034, 9.738], [2.61, 0.23, 12.021], [4.039, 2.096, 10.017], [0.085, 9.355, 12.365], [4.367, 3.67, 6.357], [6.388, 7.878, 11.571], [3.744, 9.785, 12.589], [9.63, 5.747, 11.841], [8.171, 5.24, 11.294], [0.696, 7.884, 12.032], [2.022, 5.938, 6.189], [6.277, 7.185, 8.207], [7.57, 8.961, 11.264], [3.202, 4.806, 6.223], [3.911, 0.792, 6.893], [8.727, 9.536, 7.404], [6.502, 2.732, 9.688], [3.847, 7.892, 7.958], [10.127, 8.233, 15.04], [3.892, 2.138, 5.935], [4.679, 3.568, 7.947], [0.535, 7.675, 8.292], [0.061, 2.708, 6.483], [7.782, 3.743, 11.866], [7.195, 4.681, 5.985], [7.486, 8.92, 6.572], [1.434, 8.998, 8.536], [0.747, 5.16, 5.473], [9.66, 9.181, 13.721], [3.81, 9.864, 6.112], [10.421, 7.1, 9.676], [9.841, 9.969, 11.07], [6.487, 0.656, 16.877], [2.955, 1.793, 12.329], [7.202, 4.192, 7.523], [10.064, 4.243, 6.134], [7.041, 6.363, 11.564], [3.33, 5.681, 11.15], [5.148, 2.332, 8.875], [7.341, 6.294, 5.924], [0.371, 0.977, 8.739], [4.078, 2.631, 11.548], [2.227, 0.036, 10.449], [2.702, 7.331, 5.6], [9.688, 4.899, 7.586], [8.979, 2.593, 8.559], [5.714, 4.137, 5.507], [1.696, 5.659, 10.936], [3.776, 4.192, 11.595], [8.314, 5.034, 9.728], [9.943, 1.676, 7.608], [3.645, 6.664, 12.35], [5.21, 1.019, 7.889], [5.93, 8.149, 13.093], [9.971, 0.789, 24.685], [4.626, 6.079, 15.776], [5.067, 2.015, 18.596], [1.222, 3.182, 22.669], [2.974, 4.599, 23.151], [1.221, 1.937, 24.257], [8.227, 7.181, 24.26], [9.765, 0.212, 17.926], [6.473, 4.6, 23.15], [8.363, 2.749, 20.524], [1.082, 7.564, 14.877], [6.621, 5.606, 19.431], [6.269, 7.23, 20.535], [1.228, 3.517, 16.992], [6.433, 4.382, 21.023], [8.233, 8.431, 22.678], [1.041, 9.54, 18.772], [1.223, 5.71, 22.87], [9.974, 9.846, 23.163], [1.225, 8.431, 22.677], [1.232, 2.725, 20.68], [4.766, 6.989, 18.188], [9.977, 8.478, 24.64], [2.973, 8.48, 24.633], [8.223, 1.934, 24.255], [2.971, 3.232, 24.626], [3.022, 9.237, 16.432], [2.852, 5.47, 19.358], [9.972, 3.23, 24.631], [4.722, 0.461, 22.866], [2.973, 4.331, 21.032], [4.734, 4.541, 19.108], [2.559, 5.186, 17.38], [3.16, 7.266, 20.216], [4.703, 8.562, 20.486], [9.919, 5.346, 19.264], [4.724, 5.714, 22.862], [8.367, 1.499, 18.85], [6.47, 3.231, 24.621], [9.954, 4.299, 21.036], [2.971, 9.848, 23.159], [6.531, 0.521, 19.037], [2.978, 6.037, 24.679], [6.519, 9.726, 20.974], [8.225, 0.458, 22.871], [9.961, 9.173, 21.017], [4.874, 9.785, 18.947], [2.95, 9.636, 21.05], [2.972, 0.791, 24.682], [8.866, 7.207, 15.083], [1.22, 0.459, 22.872], [4.72, 3.188, 22.667], [6.472, 9.849, 23.159], [2.969, 1.846, 20.246], [6.474, 6.038, 24.678], [6.5, 1.827, 20.663], [8.228, 3.182, 22.669], [8.225, 5.711, 22.867], [8.107, 8.471, 20.505], [4.74, 2.93, 20.467], [4.721, 1.937, 24.251], [4.726, 7.184, 24.257], [9.973, 6.036, 24.683], [9.974, 4.597, 23.155], [0.916, 6.734, 19.502], [1.224, 7.182, 24.261], [10.088, 1.694, 20.736], [6.475, 8.48, 24.631], [8.155, 4.211, 19.074], [4.724, 8.436, 22.675], [6.47, 0.791, 24.679], [1.329, 8.53, 20.507], [6.031, 8.085, 16.254], [8.498, 6.727, 19.567], [5.484, 6.793, 16.831], [3.52, 8.093, 14.01], [8.147, 9.526, 18.802], [3.032, 0.512, 17.956], [7.091, 0.957, 14.499], [7.194, 2.968, 16.034], [7.254, 9.127, 14.614], [10.216, 5.247, 17.312], [1.71, 7.68, 17.13], [8.866, 1.004, 16.243], [4.855, 3.678, 16.808], [10.149, 9.117, 16.429], [6.638, 5.755, 17.229], [8.892, 4.835, 15.531], [1.186, 4.029, 19.135], [7.417, 1.441, 15.911], [0.163, 3.616, 15.375], [2.961, 2.542, 16.594], [0.687, 1.653, 17.828], [5.591, 2.327, 12.104]]}, "structure_after_r2SCAN": {"cell_angstrom": [10.5, 10.5, 30.0], "elements": "O O O Si O O Si O O Si Si Si O O Si Si O Si O Si O Si Si Si O O Si O Si O O O Si Si O O Si O O Si O O Si O O O O O O O O O O Si O Si Si O O Si O O O O O O O O Si O O O O O O O Hf Hf Hf Hf Hf Hf O Hf O Hf O O O O Hf O Hf O O O Hf O O Hf O O O O O O Hf Hf O O O O Hf Hf O O O O O O O O O O Hf O O O O O Hf Hf Hf Hf O Hf O Hf O O O O O Hf O O P La O La O O La O La O La O O La O P O O O O", "tags": "1001000010000011101111011111001000101000010000101111001100011000011101012112222121111112122211222211221111112121212121112122212122112222121212211111111111111111111111", "positions_angstrom": [[1.36, 10.253, 12.831], [1.394, 6.51, 7.572], [8.62, 4.161, 5.315], [0.399, 6.519, 11.091], [8.257, 10.079, 8.854], [5.277, 7.773, 5.786], [3.845, 8.242, 6.354], [9.301, 0.424, 6.753], [5.343, 8.135, 10.388], [4.896, 7.31, 9.065], [1.675, 0.043, 8.94], [8.517, 4.153, 8.443], [9.757, 8.275, 7.486], [2.667, 0.768, 7.903], [8.357, 10.153, 10.494], [6.964, 2.425, 11.241], [7.8, 1.048, 11.122], [6.628, 7.547, 6.64], [4.113, 6.016, 9.684], [2.657, 0.29, 11.978], [4.047, 2.085, 10.022], [0.144, 9.33, 12.316], [4.367, 3.67, 6.357], [6.423, 7.874, 11.573], [3.883, 9.915, 12.423], [9.651, 5.708, 11.843], [8.172, 5.223, 11.292], [0.744, 7.863, 11.942], [2.022, 5.938, 6.189], [6.277, 7.185, 8.207], [7.638, 8.902, 11.226], [3.202, 4.806, 6.223], [3.911, 0.792, 6.893], [8.727, 9.536, 7.404], [6.497, 2.729, 9.698], [3.847, 7.892, 7.958], [10.199, 8.132, 14.941], [3.892, 2.138, 5.935], [4.679, 3.568, 7.947], [0.535, 7.675, 8.292], [0.061, 2.708, 6.483], [7.804, 3.72, 11.861], [7.195, 4.681, 5.985], [7.486, 8.92, 6.572], [1.434, 8.998, 8.536], [0.747, 5.16, 5.473], [9.733, 9.117, 13.659], [3.81, 9.864, 6.112], [10.414, 7.053, 9.652], [9.884, 9.99, 11.056], [6.946, 0.569, 16.538], [2.925, 1.856, 12.325], [7.202, 4.192, 7.523], [10.064, 4.243, 6.134], [7.047, 6.34, 11.592], [3.339, 5.658, 11.093], [5.148, 2.332, 8.875], [7.341, 6.294, 5.924], [0.371, 0.977, 8.739], [4.094, 2.636, 11.545], [2.209, 0.076, 10.438], [2.702, 7.331, 5.6], [9.688, 4.899, 7.586], [8.979, 2.593, 8.559], [5.714, 4.137, 5.507], [1.698, 5.591, 10.901], [3.842, 4.202, 11.573], [8.306, 5.036, 9.726], [9.943, 1.676, 7.608], [3.649, 6.677, 12.25], [5.21, 1.019, 7.889], [5.975, 8.194, 13.088], [10.291, 0.581, 24.387], [4.663, 6.482, 15.555], [5.424, 1.949, 18.249], [1.542, 2.974, 22.371], [3.294, 4.391, 22.853], [1.541, 1.729, 23.959], [8.547, 6.973, 23.962], [10.109, 0.152, 17.735], [6.793, 4.392, 22.852], [8.67, 2.606, 20.231], [1.106, 7.386, 14.707], [7.032, 5.41, 19.178], [6.561, 7.088, 20.108], [1.615, 3.41, 16.706], [6.818, 4.179, 20.739], [8.553, 8.223, 22.38], [1.403, 9.421, 18.497], [1.543, 5.502, 22.572], [10.294, 9.638, 22.865], [1.545, 8.223, 22.379], [1.555, 2.573, 20.347], [4.529, 7.089, 18.011], [10.297, 8.27, 24.342], [3.293, 8.272, 24.335], [8.543, 1.726, 23.957], [3.291, 3.024, 24.328], [3.195, 9.175, 16.061], [3.2, 5.387, 19.142], [10.292, 3.022, 24.333], [5.042, 0.253, 22.568], [3.298, 4.15, 20.744], [5.072, 4.463, 18.885], [2.952, 4.996, 17.112], [3.417, 7.052, 20.24], [4.971, 8.393, 20.169], [10.281, 5.192, 18.946], [5.044, 5.506, 22.564], [8.657, 1.399, 18.581], [6.79, 3.023, 24.323], [10.274, 4.129, 20.726], [3.291, 9.64, 22.861], [6.836, 0.389, 18.74], [3.298, 5.829, 24.381], [6.808, 9.534, 20.689], [8.545, 0.25, 22.573], [10.278, 9.022, 20.731], [5.153, 9.723, 18.696], [3.259, 9.494, 20.749], [3.292, 0.583, 24.384], [8.926, 7.132, 15.003], [1.54, 0.251, 22.574], [5.04, 2.979, 22.369], [6.792, 9.64, 22.861], [3.303, 1.705, 19.923], [6.794, 5.829, 24.38], [6.796, 1.653, 20.372], [8.548, 2.974, 22.371], [8.545, 5.502, 22.569], [8.419, 8.332, 20.204], [5.05, 2.78, 20.158], [5.041, 1.729, 23.953], [5.046, 6.976, 23.959], [10.293, 5.828, 24.385], [10.294, 4.389, 22.857], [1.27, 6.62, 19.144], [1.544, 6.974, 23.963], [10.41, 1.528, 20.393], [6.795, 8.271, 24.333], [8.522, 4.065, 18.743], [5.044, 8.228, 22.377], [6.79, 0.583, 24.381], [1.654, 8.379, 20.237], [6.241, 8.23, 16.484], [8.868, 6.566, 19.329], [5.474, 6.956, 16.757], [3.558, 8.203, 13.827], [8.47, 9.434, 18.549], [3.342, 0.414, 17.644], [7.642, 0.922, 14.221], [7.567, 2.961, 15.735], [7.34, 9.114, 14.647], [10.55, 5.085, 16.988], [1.989, 7.528, 16.859], [9.328, 1.117, 16.065], [5.145, 3.664, 16.543], [10.312, 9.042, 16.289], [6.513, 5.809, 17.141], [9.396, 4.707, 15.048], [1.539, 3.949, 18.862], [7.885, 1.444, 15.633], [0.682, 3.55, 14.997], [3.323, 2.428, 16.289], [1.067, 1.594, 17.64], [5.6, 2.317, 12.122]]}, "run_times": ["melt and quench of 2 cells with the learned potential PET-MAD, 64 runs (166 atoms): 2,518 to 6,995 s each on 4 vCPUs (AMD EPYC, Intel Xeon).", "r²SCAN relaxation, 128 runs (166 atoms): 120 to 967 s each on 16 vCPUs (AMD EPYC, Intel Xeon).", "HSE06 single point, 4 runs (166 atoms): 465 to 1,938 s each on 16 vCPUs (AMD EPYC, Intel Xeon)."]}